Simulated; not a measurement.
{"formula": "Li2MnTiO4", "space_group": "I-4m2", "property": "Bader charges", "method": {"name": "r²SCAN+U (U = 1.7 eV on Mn and 1.4 eV on Ti), with Bader's analysis of the density", "program": "our DFT code", "known_error": "In our tests on over 100 crystals, our DFT code's and VASP's mean charges of an element differed by 0.01 e in the median, and by about 0.3 e at most, in perchlorates, where our DFT code's match a calculation with all the electrons."}, "notes": ["A Bader charge is not an oxidation state: in a salt it's usually smaller, and in an alloy it also counts how the atoms share the space.", "Our own script averages the atoms' charges, and gives any maximum of the density on a bond between two like atoms of a non-metal or metalloid to those atoms.", "The remaining notes are on the crystal's structure and ground state.", "In our tests on oxides of divalent Mn or Ni, the gap in r²SCAN with a U was mostly too narrow, by up to 1.8 eV.", "r²SCAN+U can choose the wrong magnetic order, or give one to a crystal that really has none."], "structure": {"cell": {"a": 4.048, "c": 9.369}, "sites": [["Li", "2a", 0, 0, 0], ["Li", "2c", 0, 0.5, 0.25], ["Mn", "2b", 0, 0, 0.5], ["Ti", "2d", 0, 0.5, 0.75], ["O", "4e", 0, 0, 0.2514], ["O", "4f", 0, 0.5, 0.5441]], "relaxed_in": "r²SCAN+U (U = 1.7 eV on Mn and 1.4 eV on Ti)", "starting_structure": "a calculated one from the Materials Project"}, "values": {"mean_charges_e": {"Li": 0.9, "Mn": 1.5, "Ti": 2.37, "O": -1.42}, "mean_basin_volumes_Å3": {"Li": 3.0, "Mn": 9.4, "Ti": 6.9, "O": 13.6}}, "ground_state": {"method": "r²SCAN+U", "program": "our DFT code", "energy_above_hull_meV_per_atom": 57, "magnetic_order": "antiferromagnetic"}, "run_times": {"this_property": ["Our DFT code, r²SCAN+U single point with Bader charges (16 atoms, 240 k-points, spin-polarised): 42 s on 16 vCPUs (Intel Xeon)."]}}